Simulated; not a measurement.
{"formula": "MoSi2", "space_group": "I4/mmm", "property": "the bulk modulus, at the volume where the RPA's energy is least", "method": {"name": "the RPA on the bulk modulus, starting from the crystal as relaxed in r²SCAN", "program": "VASP 6.6.1; our DFT code", "by_quantity": ["bulk modulus: RPA"], "in_general": "Exact exchange plus correlation in the random-phase approximation (RPA), on r²SCAN's orbitals, at five volumes, without vibrations. The ground state's own method gives the curve's shape. Against measurements listed by Goldzak et al. (2022) and Levämäki et al. (2014), it missed on average by 2% for seven simple insulators, 4% for ten nonmagnetic transition metals and 7% for five soft metals. r²SCAN missed by 3, 8 and 6%. VASP gives the exchange and correlation energies, or our DFT code for a soft metal, and in a check the other repeats them. Our own scripts choose the cells, combine and extrapolate the runs, and fit the curve.", "caveats": ["The error is judged from the energies' scatter and their changes with the settings, and from the error of the volume, on which a modulus depends steeply. It leaves out the RPA's own error."]}, "notes": ["VASP calculated the energy by the RPA, with exact exchange, on r²SCAN's orbitals, at 10.94, 12.09, 13.36, 14.76 and 16.32 Å³ per atom. The cell's shape changes as it does under a slight pressure in r²SCAN. At each volume, r²SCAN relaxed the atoms.", "The error is judged from the energies' scatter and their changes with the settings, and from the error of the volume, on which a modulus depends steeply. It leaves out the RPA's own error. The calculations went as far as 216 k-points."], "structure": {"cell": {"a": 3.202, "c": 7.819}, "sites": [["Mo", "2a", 0, 0, 0], ["Si", "4e", 0, 0, 0.3353]], "relaxed_in": "r²SCAN", "starting_structure": "a measured one from the Crystallography Open Database"}, "values": {"bulk_modulus_by_the_RPA_in_GPa": 211}, "notes_on_the_results": {"notes": ["Bulk modulus by the RPA: 211 ± 14 GPa, at zero pressure and without vibrations. That is at 13.47 Å³ per atom, where its energy is least.", "From the same cells r²SCAN gives 218 GPa, at its own 13.36 Å³ per atom. The two methods' own moduli differ by no more than the error, so this doesn't settle which is the larger.", "At those volumes the RPA's energy lies 455, 118, 0, 71 and 280 meV per atom above the lowest of them, and r²SCAN's figures are 426, 98, 0, 83 and 306.", "r²SCAN's curve is scaled and tilted to fit the RPA's energies, which scatter about it by 2.9 meV per atom. The symmetry is kept, so nothing here tests whether the crystal is stable."], "on_the_method": {"uncertainty_of_the_calculation": {"bulk modulus": "13 GPa"}}}, "run_times": {"this_calculation": ["Our DFT code, r²SCAN relaxation in a fixed cell, 6 runs (3 atoms, 5,400 k-points): from 4 s (1 step) to 14 s (3 steps) on 16 vCPUs, summing to 43 s.", "Our DFT code, r²SCAN relaxation in a fixed cell (3 atoms, 5,400 k-points, 3 steps): 24 s on 4 vCPUs (Intel Xeon)."]}}